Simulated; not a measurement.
{"formula": "Tm6Co2Ga", "space_group": "Immm", "property": "altermagnetism and spin splitting", "method": {"name": "r²SCAN", "program": "our DFT code", "known_error": "Its classing of a given order agreed with a second analysis for all 137 antiferromagnets in our tests, so it is as sure as the calculated order and structure."}, "notes": ["The class leaves out the moments of the 4f electrons that are held in the core, and so holds only while those have no order of their own.", "The remaining notes are on the crystal's structure and ground state.", "Tm is calculated as trivalent, with its 4f electrons held in the core, so their moment and levels are left out. Its PAW file is pslibrary's, regenerated with an added f projector that was set by agreement with VASP.", "r²SCAN puts the magnetic metals Cr, Fe and Co too low in energy beside many of their compounds, so one that has been made can seem unstable, most of all where that element is among its competing phases."], "caution": "The crystal's structure or ground state is in some doubt; see the notes after the results.", "values": {"is_altermagnet_without_4f_moments": false, "largest_spin_moment_within_a_sphere_without_4f_moments_μB": 0.63}, "structure": {"cell": {"a": 9.055, "b": 9.369, "c": 9.61}, "sites": [["Tm", "8l", 0, 0.3025, 0.2389], ["Tm", "8m", 0.1886, 0, 0.1726], ["Tm", "8n", 0.2803, 0.3196, 0], ["Co", "4g", 0, 0.1609, 0], ["Co", "4i", 0, 0, 0.3855], ["Ga", "2b", 0, 0.5, 0.5], ["Ga", "2d", 0.5, 0, 0.5]], "relaxed_in": "r²SCAN", "starting_structure": "a calculated one from the Materials Project"}, "ground_state": {"method": "r²SCAN", "program": "our DFT code", "energy_above_hull_meV_per_atom": 10, "magnetic_order_without_4f_moments": "antiferromagnetic"}, "notes_on_the_results": {"notes": ["In the calculated order, spins are parallel out to 4.00 Å, and opposed in all of the Co1–Co2 pairs at 5.64 Å and in none at 6.09 Å. An element's sites are numbered as they come in the structure. The real crystal's pattern can be another.", "It isn't an altermagnet, since a translation takes one spin's atoms to the other's, which makes the two spins' bands the same at every k-point. None of the orders that were searched is one.", "The remaining notes are on the crystal's structure and ground state.", "DFT often gives a metal weak moments, outside its 4f shells, that the real one lacks, so this one's may not be real."]}}